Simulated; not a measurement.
{"formula": "Sr(OH)2", "space_group": "Pnma", "property": "point defect", "of": {"defect": "Ba on Sr's site"}, "method": {"name": "r²SCAN supercell at one k-point, searched from several starting structures in PBEsol, corrected for its size, and set against HSE06's band edges", "program": "VASP 6.6.1, with our DFT code for the band edges and the permittivity, and pydefect 0.10.1 for the correction"}, "notes": ["Charges from +2 to −2 were calculated, in a supercell of 80 atoms whose images lie 9.9 Å apart. There, at one mean-value k-point, away from Γ, VASP relaxed 15 defect structures with PBEsol, and then, with r²SCAN, the best at each charge that the defect held. A relaxation stops, often at its first step in the second functional, once it is predicted to gain under 4 meV more in the first or 8 meV in the second, and that gain is counted. One that runs out of steps may have up to 50 meV left. The size correction (after Kumagai and Oba) uses a static permittivity of 8.8 to 9.6 by axis.", "H₂ and O₂ are taken as no richer than at 1000 K and 1 bar, and all else is at 0 K.", "An electron that might trap itself beside it wasn't sought. Only the nearest neighbours are listed, so longer bonds may be left out. HSE06 often makes so wide a gap too narrow, by a few tenths of an eV or, in the widest, by over 2 eV, so levels may lie further from one edge or both than is given, and one just inside the true gap may be missed. The edges' error also passes into the formation energies of charged states, and of those with a shallow or localised carrier.", "The remaining notes are on the crystal's structure and ground state.", "The gap in r²SCAN is typically 20 to 30% too narrow, by our tests."], "caution": "Some of these results are doubtful; see the notes after them.", "structure": {"cell": {"a": 9.833, "b": 3.915, "c": 6.041}, "sites": [["Sr", "4c", 0.1602, 0.25, 0.102], ["O", "4c", 0.3737, 0.25, 0.8706], ["O", "4c", 0.3939, 0.25, 0.3473], ["H", "4c", 0.4093, 0.25, 0.1885], ["H", "4c", 0.4717, 0.25, 0.8718]], "relaxed_in": "r²SCAN", "starting_structure": "a calculated one from the Materials Project"}, "values": {"host_band_gap_eV": 5.92, "stable_charges": [0], "transition_levels": [], "formation_energy_with_fermi_level_at_valence_band_top_eV": {"0": 0.4}, "formation_energy_with_fermi_level_in_mid_gap_eV": 0.4, "growth_for_these_energies": {"favours_the_defect": "most", "chemical_potentials_from_elements_at_0_K_eV": {"Ba": -3.28, "Sr": -3.46}, "in_equilibrium_with": ["solid Ba(OH)₂ from the Materials Project"]}}, "ground_state": {"method": "r²SCAN", "program": "our DFT code", "energy_above_hull_meV_per_atom": 0, "magnetic_order": "none"}, "notes_on_the_results": {"notes": ["Aligned by the mean electrostatic potential, HSE06's valence-band top lies 0.83 eV below r²SCAN's, and its conduction-band bottom 0.34 eV above r²SCAN's, whose gap is 4.75 eV with the supercell's settings. Unless it is said below, a deep level stays put while those edges move, so its depth changes by that edge's shift.", "At a charge of 0, it has 4 H at 2.60 to 3.02 Å and 7 O at 2.66 to 2.80 Å, where Sr had 4 H at 2.50 to 2.86 Å and 7 O at 2.52 to 2.73 Å. At a charge of +1 the defect has the localised hole. It is shared by two O, which close from 3.22 to 2.41 Å and hold 54% and 39% of its orbital.", "The following capture's numbers are only for information, and aren't settled, since the energy of one of its two charges isn't. At a charge of +1 the defect can capture an electron from the conduction-band bottom, which frees 4.80 eV. The atoms then move, by 3.8 amu^½ Å in mass-weighted distance, and give 1.99 eV to phonons, so the emission peaks at 2.80 eV. Of that relaxation, 0.48 eV is the correction for the cell's size, mostly for the ions' polarisation beyond it. The motion and its forces are only those within the cell. By the forces that set off that motion, the phonons' mean energy is 72 meV, and so the Huang–Rhys factor is 28. That makes the band 0.89 eV wide at half its height in the cold, and 0.95 eV at 300 K. The two states' parabolas cross 0.98 eV up, which is the classical barrier to capture without light. Any error in HSE06's gap passes into these energies.", "A hole traps itself beside it by 1.12 eV, and in the perfect crystal by 1.03 eV, so the defect hardly binds it, and the energy and levels at a charge of +1 aren't counted.", "These numbers aren't settled, and are only for information. With the Fermi level at the valence-band top, the formation energy came out at −0.73 eV at a charge of +1. A localised carrier's energy is from an orbital of the distorted cell without it, and moves with its band edge from r²SCAN to HSE06. Counted from the valence-band top, the runs put the level (+1/0) at 1.12 eV.", "The remaining notes are on the crystal's structure and ground state.", "An estimate puts this formula's other structure higher. It rests on a stored DFT result in ABINIT's r²SCAN, shifted by a fit to the scale of our DFT code's r²SCAN. Only the shift depends on a structure that a learned potential relaxed."], "on_the_method": {"known_error": "This sort of defect wasn't checked systematically, but donors' levels deeper than 0.1 eV were 0.4 eV from measured ones on average, and anion vacancies' 0.6 eV; formation energies were 0.5 eV off for Schottky and Frenkel pairs, nearly all in halides, and a like calculation of neutral oxygen vacancies was 0.8 eV off."}}, "run_times": {"this_property": ["Our DFT code, r²SCAN single point (20 atoms, 40 k-points): 6 s on 4 vCPUs (Intel Xeon).", "Our DFT code, HSE06 single point with band energies (20 atoms, 30 k-points, bands at 2 k-points): 36 s on 16 vCPUs (AMD EPYC).", "Our DFT code, r²SCAN single point with band energies (20 atoms, 96 k-points, bands at 4 k-points): 15 s on 4 vCPUs (Intel Xeon).", "Our DFT code, r²SCAN DFPT Γ-point phonons, permittivity and Born charges with their ground state (20 atoms, 40 k-points, further k-points of its own for the field's response): 32 s on 16 vCPUs (AMD EPYC).", "pydefect, finite-size charge corrections, 18 runs: 1 to 4 s each on 4 vCPUs (AMD EPYC), summing to 39 s.", "Its runs, timed or not, include those on the perfect crystal, and any on an element, but not those behind its hull of competing phases."]}}